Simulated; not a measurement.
{"formula": "Tl2Ba2Ca3Cu4O12", "space_group": "I4/mmm", "property": "magnetic ordering temperature, exchange couplings and magnons", "method": {"name": "r²SCAN linear response, with a classical Monte Carlo", "program": "The DFT code and UppASD 6.0.2", "known_error": "On insulators it came within a fifth of the measured ordering temperature for 10 of 16 in our first test, but within a quarter for only 3 of 11 in a second, where it gave 0.5 to 5 times the measured one."}, "notes": ["The spins are turned slightly, with all the electrons free to relax, and the energy is mapped on E = −Σ J e·e over pairs of unit vectors, so a positive J favours parallel spins.", "The response is on a k-mesh of 180 points, with 472 empty bands and a smearing of 0.1 eV.", "The response leaves out the U with which the crystal was relaxed.", "The Curie–Weiss temperature is much rougher than an ordering temperature, and can have the wrong sign where couplings compete.", "An element's sites are numbered as they come in the structure.", "The values leave out spin–orbit coupling.", "The remaining notes are on the crystal's structure and ground state.", "In our tests on ten oxides and oxychlorides of divalent Cu, the gap in r²SCAN with a U missed measured ones by 0.4 eV on average, and was from 1.0 too narrow to 0.4 too wide.", "r²SCAN+U can choose the wrong magnetic order, or give one to a crystal that really has none.", "Where Cu is beyond divalent, the gap and the moments can be false: r²SCAN with a U gave both to LaCuO₃, whose films are paramagnetic metals (Wang et al., arXiv:2504.07369, 2025)."], "caution": "Some of these results are doubtful; see the notes after them.", "values": {"neel_temperature_K": null}, "structure": {"cell": {"a": 3.856, "c": 42.556}, "sites": [["Tl", "4e", 0, 0, 0.2766], ["Ba", "4e", 0, 0, 0.1556], ["Ca", "2a", 0, 0, 0], ["Ca", "4e", 0, 0, 0.0742], ["Cu", "4e", 0, 0, 0.3905], ["Cu", "4e", 0, 0, 0.4629], ["O", "4e", 0, 0, 0.2287], ["O", "4e", 0, 0, 0.3232], ["O", "8g", 0, 0.5, 0.037], ["O", "8g", 0, 0.5, 0.1106]], "relaxed_in": "r²SCAN+U (U = 3 eV on Cu)", "starting_structure": "a calculated one from the Materials Project"}, "ground_state": {"method": "r²SCAN+U", "program": "dft", "energy_above_hull_meV_per_atom": 5, "magnetic_order": "antiferromagnetic"}, "notes_on_the_results": {"notes": ["Since this calculation closes the gap, none of the figures below is given as a value.", "In this calculation it is a metal, although the ground state has a gap, so what follows are a metal's couplings and may be far from the insulator's. Its spins are Cu1 0.56 and Cu2 0.55 μB, with what they induce around them.", "The chief couplings in meV, each with the first atom's number of such neighbours and how their spins lie: Cu1–Cu2 −1.2 (1 at 3.08 Å, opposed); Cu2–Cu2 −0.6 (1 at 3.15 Å, opposed), −18.9 (4 at 3.86 Å, opposed), +8.0 (4 at 5.45 Å, parallel), −7.9 (4 at 7.71 Å, parallel); Cu1–Cu1 −18.9 (4 at 3.86 Å, opposed), +8.2 (4 at 5.45 Å, parallel), −8.2 (4 at 7.71 Å, parallel). They are chosen by strength, number and nearness, and the strongest left out is Cu1–Cu1 +3.2 (4 at 10.91 Å, parallel).", "All of one atom's couplings add up to: Cu1 +97.9, Cu2 +99.8 meV. In such a sum each counts as positive where it favours this order. The model fades them out between 7 and 14 Å, and each sum is of the faded ones, though the chief couplings are given whole. In the model, parallel spins lie 92 meV per spin above this order, with the structure held.", "In the model this order is stable against every small turn, so no spiral, canting or other order lies lower.", "In a classical Monte Carlo (UppASD) it orders at 222 K, against 383 K in mean field. In one direction its order has next to no stiffness, since its layers or chains are hardly coupled or since couplings cancel, and a lone layer or chain of such spins never quite orders. So the Monte Carlo's figure is only an estimate: the temperature at which the order spreads across the finite sample that was simulated, or across one of its layers. Whether and where the real crystal orders would depend on its anisotropy and on quantum fluctuations, which are left out. In at least one direction its spins are joined only by pairs over 10.5 Å apart, whose couplings the model mostly or wholly fades out, so the metal's own may be stronger. The Curie–Weiss temperature is −326 K.", "Magnons, by UppASD's linear spin-wave theory without anisotropy: their band is 577 meV wide, and long waves travel at 160 km/s in the fastest direction. The long waves' speed in the slowest direction couldn't be settled. The higher magnons would be broadened by the electrons' spin flips. The model holds these small moments at a fixed size, so its magnons may be far off.", "The remaining notes are on the crystal's structure and ground state.", "The ground state's band edges weren't searched for again with spin–orbit coupling, so its gap with that may be too wide."]}, "run_times": {"this_property": ["r²SCAN single point (46 atoms, 30 k-points, spin-polarised, light settings): 53 s on 16 vCPUs (AMD EPYC).", "r²SCAN single point with exchange couplings (46 atoms, 180 k-points, spin-polarised): 2.7 h on 32 vCPUs (Intel Xeon).", "UppASD, classical Heisenberg Monte Carlo temperature scan with the model's ground state and spin waves (8 spins and 612 couplings per cell, supercells of some thousands of spins): 44 s on 16 vCPUs (Intel Xeon).", "Together these used 86 vCPU-hours."]}}